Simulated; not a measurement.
{"formula": "KCuMnCl6", "space_group": "C2", "property": "magnetic ground state among collinear orders", "method": {"name": "r²SCAN+U+rVV10 (U = 3 eV on Cu and 1.7 eV on Mn)", "program": "dft", "known_error": "On oxides and halides with a U in our tests, it told rightly whether a magnet has a net moment or is an antiferromagnet in 158 of 184, missed measured ordered moments by 0.3 μB on average, and gave an order to 10 of 11 that really have none. Its competing phases and elements may have used any of our builds. Put on one zero, their energies agreed within 0.13 meV per atom in nine of ten, but about one magnetic run in fifty ended in another state."}, "notes": ["The moments are spins alone, and a site's is that within a sphere whose radius is about 0.4 of its atom's shortest bond.", "A label such as Cl2 counts that element's sites, in the structure's order.", "In our tests on five chlorides and bromides, the gap in r²SCAN with a U was up to 1.5 eV too narrow.", "Where Cu is beyond divalent, the gap and the moments can be false: r²SCAN with a U gave both to LaCuO₃, whose films are paramagnetic metals (Wang et al., arXiv:2504.07369, 2025)."], "caution": "Some of these results are doubtful; see the notes after them.", "structure": {"cell": {"a": 6.749, "b": 10.254, "c": 6.75, "beta": 96.17}, "sites": [["K", "2a", 0, 0, 0], ["Cu", "2b", 0, 0.6864, 0.5], ["Mn", "2b", 0, 0.345, 0.5], ["Cl", "4c", 0.1168, 0.5162, 0.7093], ["Cl", "4c", 0.1626, 0.1988, 0.7124], ["Cl", "4c", 0.1804, 0.8332, 0.6933]], "relaxed_in": "r²SCAN+U+rVV10 (U = 3 eV on Cu and 1.7 eV on Mn)", "starting_structure": "a calculated one from the Alexandria database"}, "values": {"magnetic_order": "ferromagnetic", "kind_of_order_is_decided_in_this_method": false, "net_moment_μB_per_formula_unit": 5.0, "magnetisation_T": 0.25, "site_moments_μB": {"Cu": 0.6, "Mn": 3.75, "Cl2": -0.03, "Cl3": 0.11}, "list_of_orders": [{"order": "spins opposed in none of the Cu–Mn pairs at 3.50 Å, none at 3.75 Å and half of the Cu–Cu pairs at 6.75 Å", "energy_meV_per_magnetic_atom": -0.1}, {"order": "spins opposed in none of the Cu–Mn pairs at 3.50 Å, none at 3.75 Å and 1/4 of the Cu–Cu pairs at 6.75 Å", "energy_meV_per_magnetic_atom": -0.1}, {"order": "parallel spins", "energy_meV_per_magnetic_atom": 0}, {"order": "spins opposed in all of the Cu–Mn pairs at 3.50 Å, half at 3.75 Å and half of the Cu–Cu pairs at 6.75 Å", "energy_meV_per_magnetic_atom": 7.6}, {"order": "Cu opposed to Mn (spins opposed in all of the Cu–Mn pairs at 3.50 Å, all at 3.75 Å and none of the Cu–Cu pairs at 6.75 Å)", "energy_meV_per_magnetic_atom": 8.4}]}, "ground_state": {"method": "r²SCAN+U+rVV10", "program": "dft", "energy_above_hull_meV_per_atom": 45}, "notes_on_the_results": {"notes": ["By their coarse meshes of k-points, the list's energies can be several meV off.", "The magnetic order is undecided, since the lowest states are too close to rank with confidence. One of them has opposed spins and no net moment, and the values are for another.", "No state is clearly lower than this one, of those found from 16 collinear starts. The list's distances and energies, per Cu or Mn atom, are from rougher runs with fewer k-points, on the structure relaxed from parallel spins. With the full k-points, and relaxed only where that promised a gain, the best other state lies 0.1 meV per Cu or Mn atom lower. That is so slight that parallel spins are shown by convention. In the rougher runs, an opposed order at −0.1 meV per Cu or Mn atom has a gap in r²SCAN+U+rVV10 that is 0.06 eV wider than parallel spins'. The list leaves out further states, from +0.5 up.", "The electrons with a U may settle in several states, and this is the lowest that a search found in this cell."]}}